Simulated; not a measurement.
{"formula": "Ag2F3", "space_group": "C2/c", "property": "band gap and magnetic moments under pressure", "method": {"name": "r²SCAN, from cells of slightly less and more volume with the shape and atoms relaxed, at 0 K", "program": "dft", "known_error": "In our tests of r²SCAN on nine mostly stiff crystals without moments, the gap's dE/d ln V was on average 1.0 eV from the measured one and its dE/dP 7 meV per GPa, though a soft crystal's error per GPa can be many times that, and those tests say nothing of a magnet's slopes."}, "notes": ["The remaining notes are on the crystal's structure and ground state.", "r²SCAN can choose the wrong magnetic order, or give one to a crystal that really has none."], "caution": "The crystal's structure or ground state is in some doubt; see the notes after the results.", "values": {"gap_slope_with_pressure_meV_per_GPa": -48.2, "gap_slope_with_log_volume_eV": 1.98, "least_direct_gap_slope_with_log_volume_eV": 1.06, "log_moment_slope_with_log_volume": -0.23, "hydrostatic_bulk_modulus_GPa": 41.0}, "structure": {"cell": {"a": 9.517, "b": 6.354, "c": 5.746, "beta": 122.72}, "sites": [["Ag", "4c", 0.25, 0.25, 0], ["Ag", "4e", 0, 0.2426, 0.25], ["F", "4e", 0, 0.8639, 0.25], ["F", "8f", 0.2059, 0.4059, 0.6471]], "relaxed_in": "r²SCAN", "starting_structure": "a calculated one from the Alexandria database"}, "ground_state": {"method": "r²SCAN", "program": "dft", "energy_above_hull_meV_per_atom": 18, "band_gap_eV": 0.6, "magnetic_order": "antiferromagnetic", "kind_of_order_is_decided_in_this_method": false}, "notes_on_the_results": {"notes": ["With 2% less and more volume (steps of 0.02 in ln V), and the shape and atoms relaxed, in the same magnetic order, the pressure changes by +0.83 and −0.81 GPa, which is a bulk modulus of 41.0 GPa. Each 1% of volume changes a by 0.97%, b by −0.02% and c by 0.67%, and the angles too.", "The r²SCAN gap changes by −40 meV when squeezed and by +39 meV when stretched, so dE/d ln V is 1.98 eV and dE/dP is −48.2 meV per GPa.", "The least direct gap changes by −22 meV when squeezed and by +21 meV when stretched, so its dE/d ln V is 1.06 eV and its dE/dP is −25.9 meV per GPa.", "The integral of the spin density's size, which is 0.17 μB per atom, changes by +0.45% when squeezed and by −0.48% when stretched, so d ln m/d ln V is −0.23.", "The remaining notes are on the crystal's structure and ground state.", "The crystal's relaxation began in space group R-3 with 10 atoms in the primitive cell, and didn't keep that symmetry.", "The magnetic order is undecided, since the states that were compared may fill their orbitals differently.", "Against the structure on which the magnetic orders were first compared, the lowest one's relaxation strains the crystal by up to 4.7% and shifts atoms by up to 0.25 Å.", "Without a U, the gap in r²SCAN of a compound with moments on an open d shell can be several times too narrow."]}, "run_times": {"this_property": ["r²SCAN relaxation in a fixed cell, 11 runs (20 atoms, 126 k-points, spin-polarised): from 33 s (1 step) to 1.9 min (7 steps) on 16 vCPUs (AMD EPYC), summing to 13 min.", "r²SCAN single point with band energies, 3 runs (20 atoms, 126 k-points, bands at 84 k-points, spin-polarised): 31 to 42 s each on 16 vCPUs (AMD EPYC), summing to 1.9 min.", "Together these used 4.1 vCPU-hours."]}}